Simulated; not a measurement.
{"formula": "CaSn2Bi2", "space_group": "R-3m", "property": "band gap", "method": {"name": "HSE06, without phonons or spin–orbit coupling, but for the values that name the coupling", "program": "dft", "known_error": "In our tests HSE06 closed several narrow gaps, of up to 0.3 eV, and an optical one of 0.75 eV. A zero can also be false where the real crystal has a lower symmetry."}, "values": {"band_gap_eV": 0.0, "band_gap_with_spin_orbit_eV": 0.0}, "structure": {"cell": {"a": 4.515, "c": 27.139}, "sites": [["Ca", "3a", 0, 0, 0], ["Sn", "6c", 0, 0, 0.2039], ["Bi", "6c", 0, 0, 0.4058]], "relaxed_in": "r²SCAN+rVV10", "starting_structure": "a calculated one from the Alexandria database"}, "ground_state": {"method": "r²SCAN+rVV10", "program": "dft", "energy_above_hull_meV_per_atom": 56, "band_gap_eV": 0.0, "band_gap_with_spin_orbit_eV": 0.0, "magnetic_order": "none"}, "notes_on_the_results": {"notes": ["The valence and conduction bands overlap, by at least 0.34 eV.", "When HSE06 is made self-consistent with spin–orbit coupling, any gap is still under 0.05 eV."]}, "run_times": {"this_property": ["HSE06 single point with band energies (5 atoms, 100 k-points, bands at 10 k-points): 11 s on 16 vCPUs (AMD EPYC).", "HSE06+SOC single point with band energies (5 atoms, 100 k-points, bands at 3 k-points): 1.7 min on 16 vCPUs (AMD EPYC).", "Together these used 30 vCPU-minutes."]}}